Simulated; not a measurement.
{"material": "amorphous SiO₂/largely crystalline HfO₂ with an oxide layer of 50% P and 50% Y", "family": "dipole layers between amorphous silica and largely crystalline hafnia", "design": {"dopant": "P", "codopant": "Y", "share": 50}, "added_cations_1e14_per_cm2": {"P": 3.63, "Y": 3.63}, "method": "Learned potentials made this structure. NEP89 quenched the two films, and PET-MAD relaxed them, and then, with every mass set to 25 u, melted the middle of the stack at 5000 K, held it at 3200 K for 4.5 ps, cooled it to 1400 K in 9 ps and then to 100 K, and relaxed it. r²SCAN at 500 eV (PAW, Γ point, dipole correction) then relaxed it for up to 12 steps, towards 0.12 eV/Å. Atoms tagged 0 stayed where the potentials put them, and those tagged 2 moved as one body. A threshold shift is the vacuum step of a blank, which is the same stack with a layer of HfO₂, less this stack's. In trials with P alone, no chain of bonds joined the silica to the hafnia in 3 of 16 cells. The shift of such a cell is that of two separate faces with the oxide between them, and not of a bonded gate stack.", "check_against_measurements": "This method missed its check: for six elements, differences between mean shifts were 0.32 V off, where 0.25 was allowed and predicting no change gives 0.44. That supports a large change's direction, and not its size. The other quantities are unchecked. No measured shift was compared for P. Measured with Y alone, in other stacks: −0.14 V for 0.1 nm of its oxide, and −0.22 V for 0.7 nm (Zheng et al., IEEE Transactions on Electron Devices, 2022).", "limits": "There is no silicon channel, gate metal or fixed charge, and the layer was put at the interface by hand. The potentials have no explicit long-range electrostatics. PET-MAD's energies favour large dipoles more than r²SCAN's do, so it probably exaggerates differences between layers. The slab's free faces can set its gap.", "note": "This is one small glass. Its step scatters by about 0.8 V from glass to glass, so only the mean of many is a prediction. A state's shares are as the DFT code divides it among the atoms, and another division would give other shares.", "caution": "Some of these results are doubtful; see the notes after them.", "zero_of_the_shifts": "The blank only adds HfO₂ to HfO₂, which should shift nothing, yet its vacuum step lies 0.26 ± 0.05 V from that of the stack with no layer, for an unknown cause. So the zero of these shifts is unsure by about that much, and those from the blank were mostly more negative than the measured ones.", "threshold_shift_of_all_cells_V": {"mean": -0.352, "standard_error": 0.103, "cells": 126, "mean_from_the_stack_with_no_layer": -0.091}, "r2SCAN": {"vacuum_step_hafnia_less_silica_eV": 1.514, "slab_gap_eV": 2.51, "highest_filled_state_shares": {"O": 0.96, "Si": 0.0, "Hf": 0.04, "Y": 0.0, "P": 0.0}, "lowest_empty_state_shares": {"O": 0.7, "Si": 0.29, "Hf": 0.0, "Y": 0.0, "P": 0.0}, "threshold_shift_V": -2.66, "largest_force_left_eV_per_angstrom": 0.107, "dopants": {"P": {"effective_coordination_number": 3.93, "oxygen_bond_angstrom": 1.534, "share_of_its_oxygens_on_Si": 0.38, "share_of_its_oxygens_on_Hf": 0.5}, "Y": {"effective_coordination_number": 5.17, "oxygen_bond_angstrom": 2.253, "share_of_its_oxygens_on_Si": 0.33, "share_of_its_oxygens_on_Hf": 0.61}}, "Si_O_Si_bridges": 41, "oxygens_on_one_Si": 14, "O_O_bonds": 0}, "structure_from_the_learned_potentials": {"cell_angstrom": [10.5, 10.5, 30.0], "elements": "O O O O O O O O O Si O O Si Si O Si Si Si O O O O O O O Si O O O O O Si O O O O O O O O O O Si Si Si O Si O O O Si O O O Si Si O O Si Si Si O Si O Si Si O O Si O Si Si O Hf O O Hf Hf Hf O O Hf Hf O O O O Hf O O O O Hf Hf Hf Hf Hf O O O O Hf Hf O O O Hf O Hf O O O Hf Hf O O Hf O O Hf O Hf O O O Hf Hf O O O O O O Hf O O O O O O O O O O Y O O O P Y O O O Y O O O P O O P O O O O Y P O", "tags": "011011101101010001010010001001110010000111001101111111010001000001001111211122121221111211221111112221122222122211212222221212211111221222121111111111111111111111111111", "positions_angstrom": [[2.528, 2.356, 7.92], [2.299, 7.57, 11.12], [0.523, 4.188, 11.907], [9.384, 2.866, 5.647], [3.062, 4.25, 12.854], [2.698, 3.157, 16.54], [1.477, 2.044, 13.397], [5.701, 1.542, 8.305], [4.189, 2.046, 10.362], [3.17, 7.307, 9.732], [9.777, 0.232, 5.916], [4.176, 6.036, 9.723], [1.121, 2.605, 8.694], [6.909, 2.564, 16.272], [4.651, 5.591, 5.377], [5.046, 5.304, 8.531], [5.757, 1.38, 6.692], [9.496, 9.557, 9.98], [10.267, 6.33, 7.732], [8.387, 4.651, 12.65], [6.161, 8.542, 8.034], [0.676, 4.146, 8.537], [1.574, 8.97, 13.101], [8.3, 8.687, 6.365], [2.06, 7.514, 8.518], [2.782, 2.344, 6.301], [2.838, 10.323, 11.203], [6.246, 7.569, 5.592], [6.214, 5.723, 7.5], [8.668, 0.265, 10.689], [0.486, 9.452, 10.583], [9.642, 5.005, 11.659], [2.756, 3.814, 5.613], [6.211, 10.37, 6.218], [6.846, 2.145, 10.548], [10.495, 1.789, 7.852], [9.468, 9.701, 8.371], [2.093, 6.323, 6.208], [4.251, 1.66, 6.079], [3.849, 10.476, 8.818], [1.603, 1.707, 9.983], [6.182, 10.106, 10.215], [6.706, 8.83, 6.538], [8.045, 3.649, 6.233], [1.78, 9.136, 11.515], [7.222, 6.177, 14.768], [3.29, 5.213, 6.196], [7.134, 4.124, 16.34], [4.122, 5.361, 17.908], [4.345, 8.37, 9.896], [3.083, 0.907, 9.995], [5.68, 4.038, 9.3], [5.715, 5.057, 12.806], [9.936, 6.625, 12.06], [1.117, 7.121, 7.246], [7.179, 5.656, 13.234], [1.428, 1.684, 5.652], [7.371, 4.934, 5.405], [9.78, 4.975, 8.499], [1.508, 3.608, 13.176], [6.162, 5.963, 5.894], [6.855, 2.518, 6.257], [9.676, 9.382, 6.8], [8.59, 4.231, 7.673], [10.389, 1.69, 6.22], [5.176, 9.464, 9.116], [3.717, 4.89, 7.726], [0.492, 8.458, 6.555], [4.58, 4.087, 13.526], [9.3, 5.067, 10.064], [5.566, 2.485, 9.618], [7.134, 0.632, 11.014], [3.586, 9.045, 24.623], [4.122, 3.337, 17.876], [9.858, 5.619, 17.461], [3.675, 5.5, 20.784], [1.837, 2.644, 24.193], [1.838, 7.893, 24.19], [8.019, 5.854, 16.834], [7.089, 6.604, 24.559], [5.43, 2.059, 16.842], [3.586, 5.229, 23.092], [5.337, 7.892, 24.191], [9.012, 10.45, 18.733], [1.579, 0.162, 18.724], [1.575, 5.282, 18.773], [6.836, 5.166, 20.761], [0.09, 10.479, 23.092], [0.065, 1.012, 16.198], [2.712, 0.257, 16.292], [0.085, 3.795, 24.616], [5.336, 9.359, 22.803], [1.774, 1.196, 20.481], [5.256, 9.881, 20.311], [5.27, 6.099, 19.593], [8.793, 10.483, 16.829], [2.568, 9.104, 17.874], [4.554, 10.322, 18.491], [0.088, 6.605, 24.559], [3.588, 1.355, 24.565], [1.838, 4.108, 22.801], [5.011, 10.346, 16.502], [1.465, 1.764, 17.381], [8.839, 9.363, 22.799], [1.839, 1.382, 22.611], [8.84, 6.634, 22.605], [8.837, 2.642, 24.186], [0.088, 9.046, 24.617], [8.927, 0.984, 20.41], [7.084, 3.793, 24.612], [5.334, 1.38, 22.605], [7.088, 1.353, 24.556], [10.3, 4.332, 19.128], [1.918, 6.34, 20.426], [5.337, 6.631, 22.607], [7.087, 0.006, 20.867], [5.335, 2.643, 24.186], [8.836, 4.112, 22.798], [8.843, 1.383, 22.603], [0.086, 5.228, 23.091], [1.84, 6.63, 22.607], [7.087, 10.477, 23.09], [0.135, 0.086, 21.02], [3.587, 3.796, 24.618], [8.741, 8.135, 10.425], [7.086, 5.228, 23.09], [3.587, 10.478, 23.096], [0.176, 5.345, 20.899], [6.934, 2.035, 14.656], [0.021, 6.871, 15.074], [2.833, 2.426, 19.104], [3.487, 0.094, 20.975], [1.84, 9.357, 22.799], [8.838, 7.895, 24.187], [5.308, 7.976, 20.009], [3.587, 6.603, 24.562], [0.087, 1.354, 24.562], [5.335, 4.11, 22.796], [0.314, 3.335, 17.468], [7.088, 9.044, 24.616], [5.79, 3.762, 19.154], [0.991, 4.574, 14.35], [0.039, 2.406, 19.965], [8.085, 1.815, 17.005], [1.645, 6.646, 13.545], [4.169, 8.505, 16.659], [6.719, 0.641, 12.617], [7.685, 2.702, 20.475], [5.897, 1.386, 13.713], [1.355, 5.14, 16.494], [7.436, 6.953, 12.187], [8.198, 4.474, 18.835], [9.006, 8.879, 12.834], [1.298, 0.23, 14.558], [2.426, 7.971, 19.449], [10.061, 9.369, 15.256], [0.97, 8.192, 16.951], [7.158, 3.946, 19.838], [8.893, 7.92, 16.752], [2.824, 6.491, 15.217], [8.761, 7.742, 11.959], [6.889, 9.952, 16.415], [4.666, 4.38, 15.07], [5.059, 2.526, 13.09], [5.001, 0.407, 14.422], [4.824, 6.376, 16.056], [10.233, 8.044, 16.007], [6.456, 6.479, 17.85]]}, "structure_after_r2SCAN": {"cell_angstrom": [10.5, 10.5, 30.0], "elements": "O O O O O O O O O Si O O Si Si O Si Si Si O O O O O O O Si O O O O O Si O O O O O O O O O O Si Si Si O Si O O O Si O O O Si Si O O Si Si Si O Si O Si Si O O Si O Si Si O Hf O O Hf Hf Hf O O Hf Hf O O O O Hf O O O O Hf Hf Hf Hf Hf O O O O Hf Hf O O O Hf O Hf O O O Hf Hf O O Hf O O Hf O Hf O O O Hf Hf O O O O O O Hf O O O O O O O O O O Y O O O P Y O O O Y O O O P O O P O O O O Y P O", "tags": "011011101101010001010010001001110010000111001101111111010001000001001111211122121221111211221111112221122222122211212222221212211111221222121111111111111111111111111111", "positions_angstrom": [[2.528, 2.356, 7.92], [2.31, 7.559, 11.091], [0.514, 4.162, 11.759], [9.384, 2.866, 5.647], [3.073, 4.305, 12.641], [2.767, 3.15, 16.418], [1.57, 2.05, 13.199], [5.701, 1.542, 8.305], [4.194, 2.041, 10.331], [3.18, 7.306, 9.722], [9.777, 0.232, 5.916], [4.191, 6.042, 9.713], [1.121, 2.605, 8.694], [6.894, 2.623, 16.132], [4.651, 5.591, 5.377], [5.046, 5.304, 8.531], [5.757, 1.38, 6.692], [9.513, 9.551, 9.975], [10.267, 6.33, 7.732], [8.394, 4.647, 12.594], [6.161, 8.542, 8.034], [0.676, 4.146, 8.537], [1.585, 8.95, 13.044], [8.3, 8.687, 6.365], [2.06, 7.514, 8.518], [2.782, 2.344, 6.301], [2.858, 10.306, 11.17], [6.246, 7.569, 5.592], [6.214, 5.723, 7.5], [8.701, 0.277, 10.66], [0.522, 9.449, 10.52], [9.643, 5.003, 11.614], [2.756, 3.814, 5.613], [6.211, 10.37, 6.218], [6.887, 2.151, 10.492], [10.495, 1.789, 7.852], [9.468, 9.701, 8.371], [2.093, 6.323, 6.208], [4.251, 1.66, 6.079], [3.861, 10.473, 8.792], [1.608, 1.695, 9.966], [6.214, 10.11, 10.183], [6.706, 8.83, 6.538], [8.045, 3.649, 6.233], [1.791, 9.124, 11.476], [7.204, 6.19, 14.649], [3.29, 5.213, 6.196], [7.036, 4.193, 16.236], [4.244, 5.357, 17.803], [4.35, 8.372, 9.881], [3.092, 0.901, 9.981], [5.679, 4.036, 9.282], [5.727, 5.085, 12.618], [9.947, 6.621, 11.987], [1.117, 7.121, 7.246], [7.17, 5.657, 13.134], [1.428, 1.684, 5.652], [7.371, 4.934, 5.405], [9.78, 4.975, 8.499], [1.551, 3.614, 13.008], [6.162, 5.963, 5.894], [6.855, 2.518, 6.257], [9.676, 9.382, 6.8], [8.59, 4.231, 7.673], [10.389, 1.69, 6.22], [5.187, 9.468, 9.117], [3.717, 4.89, 7.726], [0.492, 8.458, 6.555], [4.581, 4.124, 13.332], [9.256, 5.079, 10.026], [5.578, 2.488, 9.615], [7.168, 0.643, 10.983], [3.672, 8.905, 24.404], [4.159, 3.342, 17.788], [9.944, 5.621, 17.35], [3.741, 5.399, 20.59], [1.922, 2.504, 23.974], [1.923, 7.753, 23.972], [8.088, 5.852, 16.765], [7.174, 6.464, 24.34], [5.455, 2.052, 16.72], [3.672, 5.089, 22.874], [5.423, 7.752, 23.972], [9.059, 10.463, 18.467], [1.655, 0.09, 18.521], [1.683, 5.118, 18.605], [6.962, 5.079, 20.583], [0.176, 10.339, 22.873], [0.146, 1.032, 15.988], [2.784, 0.253, 16.128], [0.17, 3.655, 24.398], [5.421, 9.219, 22.584], [1.852, 1.087, 20.302], [5.34, 9.844, 20.141], [5.375, 6.066, 19.52], [8.832, 10.539, 16.582], [2.642, 9.05, 17.701], [4.636, 10.271, 18.311], [0.173, 6.465, 24.34], [3.674, 1.215, 24.346], [1.923, 3.968, 22.582], [5.053, 10.345, 16.337], [1.53, 1.747, 17.241], [8.925, 9.223, 22.58], [1.925, 1.242, 22.392], [8.926, 6.494, 22.386], [8.922, 2.502, 23.967], [0.174, 8.906, 24.398], [9.012, 0.887, 20.218], [7.17, 3.653, 24.393], [5.419, 1.24, 22.386], [7.174, 1.213, 24.337], [10.364, 4.237, 18.963], [1.99, 6.24, 20.229], [5.422, 6.491, 22.389], [7.197, -0.087, 20.647], [5.421, 2.503, 23.967], [8.922, 3.972, 22.579], [8.928, 1.243, 22.384], [0.172, 5.088, 22.872], [1.925, 6.49, 22.389], [7.173, 10.337, 22.871], [0.211, -0.03, 20.791], [3.673, 3.656, 24.4], [8.764, 8.12, 10.347], [7.172, 5.088, 22.872], [3.673, 10.338, 22.878], [0.244, 5.256, 20.691], [6.875, 2.163, 14.495], [0.056, 6.871, 14.921], [2.901, 2.354, 18.959], [3.546, -0.019, 20.762], [1.926, 9.217, 22.58], [8.924, 7.755, 23.968], [5.34, 7.947, 19.853], [3.672, 6.463, 24.344], [0.173, 1.214, 24.344], [5.42, 3.97, 22.578], [0.343, 3.294, 17.255], [7.173, 8.904, 24.397], [5.867, 3.663, 19.008], [1.032, 4.565, 14.186], [0.139, 2.307, 19.739], [8.152, 1.89, 16.738], [1.72, 6.638, 13.486], [4.257, 8.485, 16.449], [6.727, 0.664, 12.554], [7.805, 2.63, 20.265], [5.859, 1.458, 13.588], [1.399, 5.097, 16.364], [7.449, 6.945, 12.079], [8.264, 4.399, 18.62], [9.005, 8.889, 12.727], [1.379, 0.256, 14.429], [2.484, 7.855, 19.215], [10.09, 9.371, 15.097], [1.007, 8.208, 16.77], [7.244, 3.865, 19.643], [8.926, 7.899, 16.586], [2.881, 6.472, 15.134], [8.774, 7.726, 11.886], [6.94, 10.03, 16.119], [4.66, 4.395, 14.871], [5.049, 2.566, 12.874], [4.938, 0.494, 14.27], [4.92, 6.346, 15.963], [10.264, 8.048, 15.851], [6.564, 6.493, 17.786]]}, "notes_on_the_results": {"known_limit": "The melt's height was fixed by an assumed volume for each oxide, mostly near its crystal's, so the added thickness largely repeats that input, and says little about which volumes suit a glass. Also, the blank's own HfO₂ opens about two Si–O–Si bridges a cell, and leaves about four more oxygens on one Si, so a gain in bridges against the blank needn't mean that a layer makes any. "}, "run_times": ["melt and quench of 2 cells with the learned potential PET-MAD, 64 runs (168 atoms): 2,067 to 4,628 s each on 4 vCPUs (AMD EPYC, Intel Xeon).", "r²SCAN relaxation, 128 runs (168 atoms): 126 to 1,154 s each on 16 vCPUs (AMD EPYC, Intel Xeon).", "HSE06 single point, 4 runs (168 atoms): 426 to 1,003 s each on 16 vCPUs (AMD EPYC, Intel Xeon)."]}